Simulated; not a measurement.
{"material": "amorphous Ti₀.₆Si₀.₄O₂ on monolayer MoSe₂", "family": "amorphous insulators on monolayer channels", "design": {"channel": "MoSe2", "host": "Ti", "guest": "Si", "share": 0.4, "nitrogen": 0}, "what": "one periodic stack of amorphous Ti₀.₆Si₀.₄O₂ and monolayer MoSe₂, with two interfaces", "formula": "Mo12Ti26H8O90Se24Si17", "method": "A stack is periodic, with one perfect trigonal prismatic sheet of 12 formula units between the two faces of a film of the insulator. The film was melted and quenched alone by the learned potential PET-MAD, with every mass set to 25 u, and four hydrogens on each face, which extra anions balance (two H₂O in an oxide). Restraints kept it within 21 Å, the anions apart, and each hydrogen on an anion near its face. That potential, with D3's dispersion, laid the sheet on the film and set the stack's height. Then r²SCAN+rVV10 relaxed its atoms for up to about eight steps at Γ, and r²SCAN at one other k-point lined up the sheet and the film's middle by the potentials at their atoms. The insulator's edges are medians over 6 cells of the glass alone, which PET-MAD quenched and r²SCAN relaxed. They are from PBE0 with 1/ε∞ of exact exchange, in one snapshot of PET-MAD's zero-point and 300 K vibrations. The sheet is cut from the 2H crystal, as r²SCAN+rVV10 relaxes that. Its edges are the free sheet's in HSE06, each moved as spin–orbit coupling moves r²SCAN's. The code is our DFT code, but for the crystal, the spin–orbit shifts and the glass's ε∞, which are VASP's.", "check_against_measurements": {"summary": "This method failed its check, against 20 barriers for holes by photoemission on MoS₂ and WS₂ of one or more layers. A change of insulator was 1.31 eV off (root mean square), where 0.5 was allowed and predicting no change gives 1.28. The values were 1.0 eV off, and the worst, one each of TiO₂ and ZnO, 2.5 eV. Three changes of channel on silica were 0.95 eV off, against 0.57. Six conduction edges by internal photoemission were from 0.4 eV too low to 1.4 eV too high. These figures are from before hydrogen was tethered to the anions in the melt. The channel's gap, which the barrier for electrons subtracts, is unchecked, as are the density, the permittivity and the bonds.", "properties": {}}, "caveats": ["The barriers rest on the dipoles of the film's faces, which the potential and the assumed amount of hydrogen set, and the standard errors leave that out. The potential feels no long-range field, and nothing keeps a film unpolarised. So a stack's barriers are for the film's middle, between faces whose own can differ by 2 eV. An insulator that is grown on a sheet may meet it quite differently, and its screening of the sheet's gap isn't included.", "A stack has a gap if r²SCAN gives it over 0.3 eV at its one k-point. The others are averaged in, and the mean is unsound if they are the majority.", "By our own rule, a cell is partly crystallised if its cations' strongest Bragg peak is over half a perfect crystal's. Glassy ones have 0.15 to 0.4 of it, and some lie between.", "The hybrid's gaps of these glasses can miss those of real films by about 2 eV either way. Silica's is 9.9 eV against a measured 8.9 (Afanas'ev and Stesmans, 2000).", "The quick quench leaves defects in some films, such as molecules of water, or silicon with under four anions."], "this_stack": {"electron_barrier_ev": 0.598, "hole_barrier_ev": 3.722, "r2scan_gap_at_one_k_point_ev": 1.012}, "mean_of_all_stacks": {"electron_barrier_ev": 0.652, "hole_barrier_ev": 3.668, "percent_with_a_gap": 93.75}, "partly_crystallised": false, "strongest_bragg_peak_of_the_cations": 0.18, "closest_pair_across_without_hydrogen": {"atoms": "Se–O", "angstrom": 3.17}, "hydrogens_on_no_anion": 0, "oxygens_with_two_or_more_hydrogens": 0, "silicons_with_under_four_anions": 0, "quench_ps": 14.4, "structure_from_learned_potential": {"lattice_angstrom": [[11.46, 0.0, 0.0], [-5.73, 9.924, 0.0], [0.0, 0.0, 26.048]], "sites_fractional": [["Mo", 0.1801, 0.6745, 0.0659], ["Se", 0.8472, 0.3409, 0.002], ["Se", 0.8465, 0.3404, 0.1291], ["Mo", 0.347, 0.0069, 0.0654], ["Se", 0.0138, 0.6728, 0.0019], ["Se", 0.0134, 0.6752, 0.129], ["Mo", 0.1805, 0.1734, 0.0656], ["Se", 0.8472, 0.8403, 0.0008], ["Se", 0.8483, 0.8431, 0.1268], ["Mo", 0.3478, 0.5079, 0.0656], ["Se", 0.0155, 0.1759, 0.0013], ["Se", 0.0134, 0.1734, 0.1287], ["Mo", 0.5137, 0.8399, 0.0651], ["Se", 0.1804, 0.5082, 0.0026], ["Se", 0.1806, 0.5074, 0.1292], ["Mo", 0.5157, 0.34, 0.0661], ["Se", 0.1816, 0.0081, 0.0014], ["Se", 0.18, 0.0071, 0.1285], ["Mo", 0.6806, 0.6739, 0.0648], ["Se", 0.3498, 0.3401, 0.0036], ["Se", 0.3479, 0.3411, 0.1287], ["Mo", 0.8477, 0.0083, 0.0642], ["Se", 0.5131, 0.6728, 0.0011], ["Se", 0.5152, 0.6743, 0.1289], ["Mo", 0.6803, 0.1736, 0.0654], ["Se", 0.3466, 0.8396, 0.0019], ["Se", 0.3479, 0.8411, 0.129], ["Mo", 0.8473, 0.5077, 0.0657], ["Se", 0.514, 0.1736, 0.002], ["Se", 0.5139, 0.1727, 0.1293], ["Mo", 0.0147, 0.8409, 0.0645], ["Se", 0.6808, 0.5066, 0.0018], ["Se", 0.6809, 0.5084, 0.1288], ["Mo", 0.0137, 0.3408, 0.0656], ["Se", 0.6797, 0.007, 0.0013], ["Se", 0.681, 0.0068, 0.1282], ["O", 0.5957, 0.597, 0.4789], ["O", 0.2365, 0.1343, 0.3327], ["O", 0.7868, 0.6631, 0.6859], ["O", 0.0886, 0.8862, 0.552], ["O", 0.318, 0.3864, 0.5632], ["O", 0.9392, 0.6899, 0.271], ["O", 0.0859, 0.6282, 0.603], ["O", 0.0248, 0.6154, 0.7343], ["O", 0.5093, 0.6583, 0.69], ["Si", 0.3431, 0.2968, 0.7607], ["O", 0.2814, 0.7875, 0.536], ["Si", 0.2131, 0.3865, 0.5227], ["Si", 0.9336, 0.0077, 0.4078], ["O", 0.6743, 0.1525, 0.4096], ["O", 0.3812, 0.4467, 0.7366], ["O", 0.3228, 0.3159, 0.8214], ["O", 0.2015, 0.7104, 0.2834], ["Ti", 0.5865, 0.0034, 0.5223], ["Ti", 0.7177, 0.5403, 0.6084], ["Ti", 0.1417, 0.7949, 0.5077], ["Ti", 0.2177, 0.7349, 0.7311], ["O", 0.0381, 0.0901, 0.5977], ["O", 0.526, 0.1451, 0.6711], ["Ti", 0.263, 0.7543, 0.6049], ["O", 0.6476, 0.1678, 0.2896], ["O", 0.4422, 0.2003, 0.2695], ["O", 0.0148, 0.6265, 0.4906], ["Ti", 0.4763, 0.4336, 0.4495], ["Ti", 0.3309, 0.5279, 0.6777], ["Ti", 0.853, 0.5612, 0.7163], ["O", 0.6321, 0.6539, 0.7911], ["Ti", 0.9588, 0.8917, 0.5869], ["Si", 0.9294, 0.2796, 0.6952], ["O", 0.6878, 0.4336, 0.5565], ["Si", 0.2626, 0.8908, 0.3918], ["O", 0.356, 0.2407, 0.4218], ["Ti", 0.7489, 0.5978, 0.283], ["Ti", 0.0178, 0.4711, 0.4954], ["O", 0.9844, 0.487, 0.8331], ["Si", 0.7936, 0.7524, 0.7958], ["Si", 0.7763, 0.7944, 0.3735], ["O", 0.2418, 0.3372, 0.6549], ["O", 0.3937, 0.0364, 0.3835], ["O", 0.3564, 0.6697, 0.6261], ["O", 0.5747, 0.3383, 0.4638], ["O", 0.3777, 0.9204, 0.729], ["O", 0.7396, 0.6928, 0.2276], ["Ti", 0.4791, 0.6432, 0.7693], ["O", 0.8664, 0.6609, 0.7851], ["Ti", 0.5736, 0.7863, 0.631], ["O", 0.9676, 0.3444, 0.7517], ["O", 0.8857, 0.3385, 0.4559], ["O", 0.534, 0.4394, 0.6329], ["Ti", 0.1082, 0.8037, 0.2875], ["Si", 0.2792, 0.1267, 0.2744], ["O", 0.9954, 0.9159, 0.6643], ["Si", 0.3054, 0.7098, 0.3237], ["Si", 0.5304, 0.9455, 0.7399], ["Si", 0.2191, 0.1825, 0.3887], ["Si", 0.964, 0.477, 0.6121], ["O", 0.0899, 0.0614, 0.4194], ["O", 0.013, 0.7373, 0.8753], ["O", 0.7795, 0.6662, 0.3515], ["O", 0.2861, 0.4244, 0.9063], ["O", 0.3659, 0.5674, 0.8234], ["O", 0.8311, 0.7084, 0.5834], ["O", 0.6268, 0.772, 0.3659], ["Si", 0.8447, 0.8279, 0.6889], ["O", 0.5183, 0.8204, 0.7727], ["Ti", 0.3742, 0.3074, 0.6101], ["O", 0.5117, 0.0904, 0.4878], ["O", 0.1348, 0.8511, 0.3541], ["Ti", 0.5282, 0.1869, 0.4141], ["O", 0.267, 0.6036, 0.7236], ["Ti", 0.4959, 0.6232, 0.334], ["O", 0.58, 0.8479, 0.4926], ["O", 0.9794, 0.1705, 0.6913], ["Si", 0.2714, 0.4151, 0.8443], ["Ti", 0.5993, 0.2294, 0.732], ["Ti", 0.6688, 0.7648, 0.5113], ["O", 0.6062, 0.0929, 0.7683], ["O", 0.4572, 0.7708, 0.2963], ["O", 0.8894, 0.1184, 0.4174], ["O", 0.3055, 0.4201, 0.4693], ["O", 0.7662, 0.1057, 0.5012], ["O", 0.2776, 0.1282, 0.6462], ["O", 0.8356, 0.8229, 0.8511], ["O", 0.5917, 0.7022, 0.5745], ["O", 0.4207, 0.2268, 0.5584], ["O", 0.297, 0.5665, 0.3379], ["O", 0.202, 0.1782, 0.7365], ["O", 0.8479, 0.9268, 0.5387], ["Ti", 0.5713, 0.2589, 0.5303], ["Ti", 0.0199, 0.6527, 0.8156], ["O", 0.1687, 0.2917, 0.379], ["O", 0.5561, 0.5584, 0.2898], ["O", 0.1943, 0.7611, 0.7991], ["O", 0.5911, 0.9448, 0.6831], ["O", 0.9175, 0.4028, 0.558], ["Ti", 0.9248, 0.115, 0.5551], ["O", 0.5786, 0.2947, 0.358], ["O", 0.3731, 0.9519, 0.608], ["Si", 0.8039, 0.1811, 0.4436], ["O", 0.8909, 0.9414, 0.3499], ["O", 0.8444, 0.4956, 0.6429], ["O", 0.6277, 0.1609, 0.5724], ["O", 0.8302, 0.1374, 0.6053], ["O", 0.8405, 0.8618, 0.7489], ["O", 0.0112, 0.4025, 0.654], ["O", 0.2256, 0.2014, 0.2354], ["Ti", 0.1219, 0.1515, 0.673], ["O", 0.7512, 0.8547, 0.6502], ["O", 0.8261, 0.8543, 0.4342], ["O", 0.459, 0.2551, 0.7524], ["O", 0.449, 0.5027, 0.39], ["O", 0.1757, 0.5022, 0.5306], ["Ti", 0.6655, 0.0964, 0.6318], ["O", 0.0665, 0.2486, 0.517], ["O", 0.8511, 0.2194, 0.8397], ["O", 0.6905, 0.4189, 0.272], ["O", 0.1984, 0.8111, 0.67], ["Si", 0.9775, 0.3481, 0.8134], ["O", 0.1341, 0.4974, 0.4314], ["O", 0.5853, 0.9281, 0.5889], ["O", 0.2101, 0.8819, 0.4491], ["O", 0.2023, 0.9695, 0.2562], ["O", 0.3125, 0.7831, 0.3771], ["O", 0.1142, 0.3516, 0.8304], ["Ti", 0.3366, 0.0052, 0.664], ["O", 0.7347, 0.4041, 0.742], ["Ti", 0.2453, 0.4601, 0.403], ["Si", 0.5898, 0.2716, 0.297], ["O", 0.7682, 0.2206, 0.687], ["H", 0.6977, 0.1669, 0.3192], ["H", 0.2698, 0.2975, 0.2392], ["H", 0.522, 0.8655, 0.2977], ["H", 0.8267, 0.746, 0.2119], ["H", 0.9025, 0.8087, 0.8687], ["H", 0.7693, 0.1699, 0.82], ["H", 0.0924, 0.79, 0.8957], ["H", 0.2182, 0.345, 0.9234]]}, "structure_after_r2scan": {"lattice_angstrom": [[11.46, 0.0, 0.0], [-5.73, 9.924, 0.0], [0.0, 0.0, 26.048]], "sites_fractional": [["Mo", 0.2544, 0.7437, 0.076], ["Se", 0.9198, 0.4105, 0.012], ["Se", 0.9205, 0.4102, 0.14], ["Mo", 0.421, 0.077, 0.0754], ["Se", 0.087, 0.7432, 0.0123], ["Se", 0.0878, 0.7443, 0.1398], ["Mo", 0.254, 0.2439, 0.0754], ["Se", 0.9195, 0.9092, 0.0121], ["Se", 0.9211, 0.9107, 0.1397], ["Mo", 0.4204, 0.577, 0.076], ["Se", 0.0862, 0.2435, 0.0121], ["Se", 0.0863, 0.2441, 0.1388], ["Mo", 0.587, 0.91, 0.0759], ["Se", 0.2545, 0.5777, 0.012], ["Se", 0.2536, 0.5768, 0.1399], ["Mo", 0.5875, 0.4097, 0.0764], ["Se", 0.2541, 0.0772, 0.0116], ["Se", 0.2549, 0.0778, 0.1385], ["Mo", 0.7533, 0.743, 0.0763], ["Se", 0.4223, 0.4111, 0.0124], ["Se", 0.42, 0.4099, 0.1398], ["Mo", 0.9196, 0.0763, 0.0757], ["Se", 0.5871, 0.7431, 0.0121], ["Se", 0.5864, 0.7436, 0.1399], ["Mo", 0.7539, 0.2436, 0.076], ["Se", 0.4206, 0.9097, 0.0119], ["Se", 0.4208, 0.9107, 0.1399], ["Mo", 0.9202, 0.5766, 0.0762], ["Se", 0.5879, 0.2441, 0.0121], ["Se", 0.587, 0.2426, 0.1399], ["Mo", 0.0874, 0.9107, 0.0757], ["Se", 0.7534, 0.5766, 0.0124], ["Se", 0.7537, 0.5763, 0.14], ["Mo", 0.087, 0.4113, 0.0756], ["Se", 0.7532, 0.0767, 0.012], ["Se", 0.7536, 0.0766, 0.1398], ["O", 0.5758, 0.5785, 0.4776], ["O", 0.22, 0.1156, 0.3322], ["O", 0.7629, 0.6406, 0.6822], ["O", 0.0702, 0.8694, 0.5473], ["O", 0.2981, 0.3705, 0.5619], ["O", 0.9299, 0.6841, 0.2645], ["O", 0.0634, 0.606, 0.6021], ["O", 0.0008, 0.5887, 0.728], ["O", 0.4858, 0.6369, 0.6875], ["Si", 0.3207, 0.2757, 0.7582], ["O", 0.2586, 0.7685, 0.5333], ["Si", 0.1947, 0.3703, 0.5202], ["Si", 0.9166, 0.9894, 0.406], ["O", 0.6582, 0.1379, 0.4079], ["O", 0.3608, 0.4263, 0.7342], ["O", 0.2995, 0.2912, 0.8189], ["O", 0.1954, 0.7005, 0.2762], ["Ti", 0.5683, 0.986, 0.5195], ["Ti", 0.6953, 0.521, 0.6046], ["Ti", 0.1252, 0.7805, 0.5019], ["Ti", 0.19, 0.7105, 0.7282], ["O", 0.0181, 0.0712, 0.5946], ["O", 0.5038, 0.123, 0.6687], ["Ti", 0.239, 0.7345, 0.6022], ["O", 0.6305, 0.1608, 0.28], ["O", 0.4298, 0.1988, 0.267], ["O", 0.9969, 0.6109, 0.4883], ["Ti", 0.4574, 0.415, 0.4468], ["Ti", 0.3072, 0.5084, 0.6753], ["Ti", 0.8294, 0.5379, 0.7129], ["O", 0.6137, 0.6329, 0.788], ["Ti", 0.9399, 0.8729, 0.5828], ["Si", 0.9059, 0.2562, 0.6926], ["O", 0.6685, 0.4159, 0.5525], ["Si", 0.2521, 0.8754, 0.3847], ["O", 0.339, 0.2246, 0.42], ["Ti", 0.7467, 0.5972, 0.2822], ["Ti", 0.0021, 0.4559, 0.4923], ["O", 0.9623, 0.4651, 0.8283], ["Si", 0.775, 0.7336, 0.7922], ["Si", 0.7632, 0.7759, 0.3715], ["O", 0.2182, 0.3183, 0.6525], ["O", 0.3813, 0.0233, 0.3785], ["O", 0.3326, 0.6505, 0.6245], ["O", 0.5586, 0.3208, 0.4603], ["O", 0.3529, 0.8952, 0.726], ["O", 0.73, 0.7275, 0.2459], ["Ti", 0.4574, 0.6189, 0.7681], ["O", 0.8488, 0.6427, 0.7813], ["Ti", 0.5501, 0.7664, 0.6293], ["O", 0.9504, 0.3204, 0.749], ["O", 0.873, 0.3226, 0.4522], ["O", 0.513, 0.417, 0.6304], ["Ti", 0.1026, 0.7956, 0.279], ["Si", 0.2673, 0.1231, 0.2733], ["O", 0.9717, 0.8903, 0.6593], ["Si", 0.2951, 0.6935, 0.3171], ["Si", 0.5049, 0.9208, 0.7378], ["Si", 0.201, 0.1662, 0.3871], ["Si", 0.9398, 0.4541, 0.6093], ["O", 0.0732, 0.0445, 0.4184], ["O", 0.9817, 0.7017, 0.8767], ["O", 0.7747, 0.6497, 0.3514], ["O", 0.27, 0.3958, 0.9063], ["O", 0.3471, 0.542, 0.8225], ["O", 0.8088, 0.6904, 0.5799], ["O", 0.6121, 0.7474, 0.3631], ["Si", 0.822, 0.8055, 0.6849], ["O", 0.4939, 0.7958, 0.7703], ["Ti", 0.3541, 0.2866, 0.6065], ["O", 0.493, 0.0718, 0.4852], ["O", 0.1254, 0.8354, 0.3463], ["Ti", 0.5156, 0.1744, 0.4088], ["O", 0.2432, 0.5805, 0.7223], ["Ti", 0.4805, 0.6015, 0.3296], ["O", 0.5618, 0.8305, 0.4908], ["O", 0.9541, 0.1457, 0.6872], ["Si", 0.2511, 0.3901, 0.8447], ["Ti", 0.5763, 0.2064, 0.7299], ["Ti", 0.6485, 0.7451, 0.5101], ["O", 0.5807, 0.0687, 0.766], ["O", 0.4456, 0.7454, 0.29], ["O", 0.8714, 0.0993, 0.4156], ["O", 0.2868, 0.4021, 0.4671], ["O", 0.7481, 0.0902, 0.4987], ["O", 0.2572, 0.1102, 0.6426], ["O", 0.8205, 0.8092, 0.8463], ["O", 0.5682, 0.6818, 0.5727], ["O", 0.3982, 0.2087, 0.5531], ["O", 0.2803, 0.5488, 0.3339], ["O", 0.1802, 0.1585, 0.7329], ["O", 0.8267, 0.9087, 0.5364], ["Ti", 0.5508, 0.2399, 0.5266], ["Ti", 0.9936, 0.631, 0.8159], ["O", 0.1507, 0.2755, 0.3775], ["O", 0.5406, 0.5296, 0.2893], ["O", 0.1653, 0.74, 0.795], ["O", 0.5657, 0.922, 0.6807], ["O", 0.898, 0.3836, 0.5544], ["Ti", 0.9034, 0.0971, 0.5528], ["O", 0.568, 0.2848, 0.3538], ["O", 0.3518, 0.9324, 0.6059], ["Si", 0.788, 0.1648, 0.441], ["O", 0.876, 0.924, 0.348], ["O", 0.8187, 0.4719, 0.6391], ["O", 0.6056, 0.1428, 0.5705], ["O", 0.8065, 0.1161, 0.6025], ["O", 0.8214, 0.8414, 0.7449], ["O", 0.9859, 0.3781, 0.651], ["O", 0.2138, 0.2094, 0.2415], ["Ti", 0.1013, 0.1349, 0.6694], ["O", 0.7273, 0.8354, 0.6482], ["O", 0.8104, 0.836, 0.4323], ["O", 0.4357, 0.2326, 0.7494], ["O", 0.4296, 0.4853, 0.3882], ["O", 0.1589, 0.4874, 0.5284], ["Ti", 0.6398, 0.0749, 0.6297], ["O", 0.0475, 0.2331, 0.5151], ["O", 0.8319, 0.1968, 0.8368], ["O", 0.686, 0.4163, 0.2687], ["O", 0.1737, 0.7937, 0.6671], ["Si", 0.9582, 0.3257, 0.8108], ["O", 0.1226, 0.4873, 0.4296], ["O", 0.5627, 0.9084, 0.5865], ["O", 0.1972, 0.861, 0.4423], ["O", 0.1939, 0.9673, 0.2529], ["O", 0.3059, 0.7712, 0.37], ["O", 0.0948, 0.3333, 0.8303], ["Ti", 0.3114, 0.983, 0.6617], ["O", 0.7133, 0.3811, 0.7397], ["Ti", 0.2298, 0.4456, 0.3999], ["Si", 0.5801, 0.2689, 0.2917], ["O", 0.7446, 0.1973, 0.6852], ["H", 0.7174, 0.1833, 0.2934], ["H", 0.283, 0.2907, 0.2257], ["H", 0.5139, 0.8387, 0.2859], ["H", 0.8142, 0.8, 0.2329], ["H", 0.8768, 0.7883, 0.8678], ["H", 0.7484, 0.1475, 0.8181], ["H", 0.0174, 0.7047, 0.9106], ["H", 0.1966, 0.3275, 0.9262]]}, "definitions": "The barrier for holes is the channel's valence edge less the insulator's, and that for electrons is the insulator's conduction edge less the channel's. By our own rule, the glass's valence edge passes over one filled level for every 20 anions, which in oxides usually puts it 0.2 to 0.7 eV under the highest, and with nitrogen can put it further. Its conduction edge passes over up to as many empty levels that are spread over fewer than ten atoms.", "run_times": ["r²SCAN and HSE06 on the channel in our DFT code, 2 runs (3 to 12 atoms): 10 to 58 s each on 16 vCPUs (AMD EPYC).", "melt, quench and vibrations of the glass with PET-MAD, 6 runs (105 atoms): 3,016 to 3,149 s each on 4 vCPUs (AMD EPYC).", "r²SCAN relaxation of the glass in our DFT code, 6 runs (105 atoms): 225 to 812 s each on 16 vCPUs (AMD EPYC, Intel Xeon).", "levels of the glass in our DFT code, once with HSE06 and twice with dielectric-dependent PBE0, 6 runs (105 atoms): 251 to 456 s each on 16 vCPUs (AMD EPYC, Intel Xeon).", "melt and quench of the film with PET-MAD, 16 runs (141 atoms): 1,020 to 3,281 s each on 4 vCPUs (AMD EPYC, Intel Xeon).", "relaxation of the sheet on the film with PET-MAD and D3, 16 runs (177 atoms): 425 to 999 s each on 4 vCPUs (AMD EPYC).", "r²SCAN+rVV10 relaxation of the stack in our DFT code, 16 runs (177 atoms): 89 to 363 s each on 16 vCPUs (AMD EPYC, Intel Xeon)."]}